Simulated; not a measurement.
{"formula": "BaFe2F8", "space_group": "C2", "property": "refractive index and optical absorption", "method": {"name": "r²SCAN+U by independent particles, moved to HSE06's gap, without excitons, local fields, phonons or spin–orbit coupling", "program": "dft", "known_error": "We have no test on magnets, and in our tests on 54 other crystals with direct gaps over 1.2 eV, it missed the refractive index measured below the gap by 3% on average."}, "notes": ["In a magnet one shift for all transitions is crude, and those within an ion's own shell, which colour many such crystals, are missing.", "The onsets share the error of HSE06's gap. In our tests on 44 magnetic insulators of 3d metals, HSE06 missed the measured gap, mostly an edge of absorption, by 0.7 eV on average, and was usually too wide.", "Coordinates of k are in the reciprocal axes of the conventional cell.", "The remaining notes are on the crystal's structure and ground state.", "In our tests on five chlorides and bromides, the gap in r²SCAN with a U was up to 1.5 eV too narrow. We have tested no fluoride, whose gap may be several eV too narrow.", "r²SCAN+U can choose the wrong magnetic order, or give one to a crystal that really has none."], "structure": {"cell": {"a": 13.879, "b": 4.686, "c": 4.757, "beta": 98.74}, "sites": [["Ba", "2a", 0, 0, 0], ["Fe", "4c", 0.1948, 0.6517, 0.7176], ["F", "4c", 0.0909, 0.4765, 0.8725], ["F", "4c", 0.099, 0.8903, 0.5159], ["F", "4c", 0.2017, 0.3788, 0.4191], ["F", "4c", 0.2039, 0.933, 0.0372]], "relaxed_in": "r²SCAN+U (U = 2.5 eV on Fe)", "starting_structure": "a guess, made by putting other elements into another crystal's structure, and relaxing or resizing it with learned potentials"}, "values": {"refractive_index_at_long_wavelengths": 1.57, "electronic_permittivity": 2.45, "refractive_index_at_589_nm": 1.58, "refractive_index_at_589_nm_by_polarisation": {"at 25° from c": 1.57, "along b": 1.58, "at 16° from a": 1.6}, "birefringence_at_long_wavelengths": 0.023, "birefringence_at_589_nm": 0.025, "abbe_number": 43, "onset_of_direct_absorption_at_1_per_μm_eV": 5.24, "onset_above_band_gap_eV": 0.01, "onset_of_direct_absorption_at_10_per_μm_eV": 5.33, "direct_absorption_at_589_nm_per_μm": 0, "efficiency_of_an_ideal_solar_cell_0.5_μm_thick_by_direct_absorption_percent": 0.0}, "ground_state": {"method": "r²SCAN+U", "program": "dft", "energy_above_hull_meV_per_atom": 4, "magnetic_order": "antiferromagnetic"}, "notes_on_the_results": {"notes": ["Every transition is moved up by 1.34 eV, which makes the least direct gap 5.23 eV, as in HSE06. That is also its band gap.", "The transition across r²SCAN+U's least direct gap, at the zone-boundary point k = (0.5, 0.5, −0.5), is weak: its Kane energy 2|p|²/m is 0.02 eV, as a mean over polarisations. No transition at that point up to 3.0 eV higher has a mean Kane energy of 1 eV.", "The polarisations' onsets lie close together: their spread, from where one reaches 1 per μm to where all do, is 0.04 eV.", "Up to 12 eV, the mean ε₂, smoothed, has peaks of 0.34 at 5.4 eV, 2.3 at 6.8 eV and 2.2 at 8.8 eV."]}, "run_times": {"this_property": ["HSE06 single point with band energies (11 atoms, 36 k-points, bands at 7 k-points, spin-polarised): 50 s on 16 vCPUs (AMD EPYC).", "r²SCAN+U single point with independent-particle optics, 2 runs (11 atoms, 240 k-points, spin-polarised): 75 s (1 k-point for the optics, 35 empty bands) and 13 min (49 empty bands) on 16 vCPUs (AMD EPYC).", "Together these used 4.0 vCPU-hours."]}}